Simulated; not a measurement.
{"formula": "La7Ru2Sn2", "space_group": "Imm2", "property": "magnetic ground state among collinear orders", "method": {"name": "r²SCAN", "program": "dft", "known_error": "On metals with no moment on V to Ni or in an f shell in our tests, it told rightly whether a magnet has a net moment or is an antiferromagnet in 4 of 7, gave moments to 7 of 18 that have no magnetic order, and made weak magnets' moments several times too large. Its competing phases and elements may have used any of our builds. Put on one zero, their energies agreed within 0.13 meV per atom in nine of ten, but about one magnetic run in fifty ended in another state."}, "notes": ["The moments are spins alone, and a site's is that within a sphere whose radius is about 0.4 of its atom's shortest bond.", "A label such as La1 counts that element's sites, in the structure's order.", "The values with spin–orbit coupling rest on a further run, with no atom moved and the spins started along c. All the others leave it out.", "The polarisation is averaged over about 0.1 eV."], "caution": "Some of these results are doubtful; see the notes after them.", "values": {"magnetic_order": "ferromagnetic", "kind_of_order_is_decided_in_this_method": false, "net_moment_μB_per_formula_unit": 1.15, "magnetisation_T": 0.04, "site_moments_μB": {"La1": 0.04, "La2": 0.04, "La3": 0.05, "La4": 0.06}, "spin_polarisation_at_fermi_level_percent": 18, "with_spin_orbit": {"net_spin_moment_μB_per_formula_unit": 1.3}, "without_it_on_the_same_k_points": {"net_spin_moment_μB_per_formula_unit": 1.3}, "list_of_orders": [{"order": "parallel spins", "energy_meV_per_magnetic_atom": 0}, {"order": "no moments", "energy_meV_per_magnetic_atom": 2.0}]}, "structure": {"cell": {"a": 4.507, "b": 14.951, "c": 10.074}, "sites": [["La", "2a", 0, 0, 0], ["La", "4d", 0, 0.1012, 0.4045], ["La", "4d", 0, 0.3292, 0.6495], ["La", "4d", 0, 0.3796, 0.2144], ["Ru", "2a", 0, 0, 0.6634], ["Ru", "2b", 0, 0.5, 0.6986], ["Sn", "4d", 0, 0.2287, 0.937]], "relaxed_in": "r²SCAN", "starting_structure": "a calculated one from the Alexandria database"}, "ground_state": {"method": "r²SCAN", "program": "dft", "energy_above_hull_meV_per_atom": 105}, "notes_on_the_results": {"notes": ["By their coarse meshes of k-points, the list's energies can be several meV off.", "The magnetic order is undecided, since the lowest states are too close to rank with confidence. One of them has no moments, and the values are for another. DFT often gives a metal weak moments that the real one lacks, so this one's may not be real.", "This is the lowest state found from 11 collinear starts. The list's distances and energies, per La, are from rougher runs with fewer k-points, on the structure relaxed from parallel spins. With the two compared states relaxed and with the full k-points, the best other state lies 0.8 meV per La higher. Most of the moment lies outside the spheres of the atoms that count as magnetic, so these energies aren't couplings between those atoms' spins."]}}